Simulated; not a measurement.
{"material": "amorphous Al₀.₅Hf₀.₅O₁.₅N₀.₁₇ on GaP", "family": "amorphous insulators on silicon, germanium and other cubic channels", "design": {"channel": "GaP", "host": "Hf", "guest": "Al", "share": 0.5, "nitrogen": 0.1}, "what": "one periodic stack of amorphous Al₀.₅Hf₀.₅O₁.₅N₀.₁₇ and GaP(001), with two interfaces", "formula": "Al24Ga48Hf24N10O81P40", "method": "A stack is periodic, with two abrupt interfaces on GaP(001), and has no native oxide, interlayer, hydrogen or fixed charge. Both of the channel's faces end in Ga. The insulator has just enough extra anions to take the electrons of the faces' cut bonds. The insulator was melted and quenched between the faces by the learned potential PET-MAD, with every mass set to 25 u, under restraints that keep the channel whole, its back bonds free of anions, the anions apart and the film unpolarised. Then r²SCAN relaxed it for up to about eight steps at one k-point, with the channel's inner planes held, and lined up the two sides by the potentials at their atoms. The insulator's edges are medians over 6 cells of the glass alone, which PET-MAD quenched and r²SCAN relaxed. They are from PBE0 with 1/ε∞ of exact exchange, in one snapshot of PET-MAD's zero-point and 300 K vibrations. The channel's edges are HSE06's at r²SCAN's lattice, with the valence edge raised as spin–orbit coupling raises r²SCAN's. The code is our DFT code, but for the channel's lattice and spin–orbit shift and the glass's ε∞, which are VASP's.", "check_against_measurements": {"summary": "This method failed its check, against internal photoemission from one group on 12 channels and photoemission from seven groups on silicon. Between channels, a change in the insulator's conduction edge over the channel's valence edge was 0.68 eV off (root mean square), where 0.5 was allowed and predicting no change gives 0.70. A change of insulator was 0.69 eV off for electrons, against 0.64, and 0.87 for holes, against 0.92. Without silica, both were about twice as far off as predicting no change. Against internal photoemission, the conduction edges of insulators other than silica lay 0.5 eV too low on silicon, on average, and 0.5 eV too high on germanium. Barriers for holes were 0.7 eV too high on average, and Al₂O₃'s and HfO₂'s on silicon 0.9 to 2.3 eV too high. Nine of the alloy channels weren't compared, SiGe among them. The channel's gap, which the barrier for electrons subtracts, is unchecked, as are the density, the permittivity and the bonds.", "properties": {}}, "caveats": ["The potential feels no long-range field, and it sets where the ions near the interface end up, and so the interface's dipole. Melting eight pairs again in r²SCAN moved their mean barriers by up to 0.7 eV, and the standard errors leave that out.", "A stack has a gap if r²SCAN gives it over 0.3 eV at its one k-point. The others are averaged in, and the mean is unsound if they are the majority.", "By our own rule, a cell is partly crystallised if its cations' strongest Bragg peak is over half a perfect crystal's. Glassy ones have 0.15 to 0.4 of it, and some lie between.", "The hybrid's gaps of these glasses can miss those of real films by about 2 eV either way. Silica's is 9.9 eV against a measured 8.9 (Afanas'ev and Stesmans, 2000)."], "against_photoemission": "This very pair wasn't compared. In the check's Al₂O₃ on GaP, the insulator's conduction edge over the channel's valence edge is 0.21 eV below one group's measured value, and the barrier for holes is 1.27 eV above what follows from that group's gap of the insulator. Nitrogen moves the valence edge, and this design may miss by another amount.", "this_stack": {"electron_barrier_ev": 1.981, "hole_barrier_ev": 1.531, "r2scan_gap_at_one_k_point_ev": 2.091}, "mean_of_all_stacks": {"electron_barrier_ev": 1.646, "hole_barrier_ev": 1.864, "percent_with_a_gap": 100.0}, "partly_crystallised": false, "strongest_bragg_peak_of_the_cations": 0.238, "mean_atom_of_the_channel_faces": {"bonds_to_insulator_anions": 1.938, "bonds_to_insulator_cations": 0.312, "bonds_along_the_face": 0.0, "share_with_under_four_bonds": 0.188}, "largest_force_left_ev_angstrom": 0.602, "quench_ps": 13.8, "structure_from_learned_potential": {"lattice_angstrom": [[10.9, 0.0, 0.0], [0.0, 10.9, 0.0], [0.0, 0.0, 30.804]], "sites_fractional": [["Ga", 0.0132, 0.941, 0.4693], ["Ga", 0.2847, 0.2648, 0.4466], ["Ga", 0.0159, 0.518, 0.4435], ["Ga", 0.2371, 0.7337, 0.4423], ["Ga", 0.5303, 0.0242, 0.439], ["Ga", 0.7642, 0.2345, 0.434], ["Ga", 0.4761, 0.4706, 0.43], ["Ga", 0.7463, 0.7703, 0.4416], ["P", 0.129, 0.3715, 0.4038], ["P", 0.3824, 0.1297, 0.3979], ["P", 0.1248, 0.8792, 0.4042], ["P", 0.3741, 0.6274, 0.3966], ["P", 0.637, 0.3745, 0.3967], ["P", 0.9003, 0.1101, 0.4003], ["P", 0.6276, 0.8828, 0.394], ["P", 0.8702, 0.6266, 0.4015], ["Ga", 0.0018, 0.2487, 0.3557], ["Ga", 0.2502, 0.0023, 0.3561], ["Ga", 0.9994, 0.7531, 0.3566], ["Ga", 0.2461, 0.4961, 0.354], ["Ga", 0.5036, 0.2509, 0.3523], ["Ga", 0.7613, 0.0092, 0.3537], ["Ga", 0.5018, 0.7532, 0.3528], ["Ga", 0.7551, 0.5051, 0.3532], ["P", 0.125, 0.125, 0.3096], ["P", 0.375, 0.375, 0.3096], ["P", 0.125, 0.625, 0.3096], ["P", 0.375, 0.875, 0.3096], ["P", 0.625, 0.125, 0.3096], ["P", 0.875, 0.375, 0.3096], ["P", 0.625, 0.625, 0.3096], ["P", 0.875, 0.875, 0.3096], ["Ga", 0.0, 0.0, 0.2654], ["Ga", 0.25, 0.25, 0.2654], ["Ga", 0.0, 0.5, 0.2654], ["Ga", 0.25, 0.75, 0.2654], ["Ga", 0.5, 0.0, 0.2654], ["Ga", 0.75, 0.25, 0.2654], ["Ga", 0.5, 0.5, 0.2654], ["Ga", 0.75, 0.75, 0.2654], ["P", 0.125, 0.375, 0.2212], ["P", 0.375, 0.125, 0.2212], ["P", 0.125, 0.875, 0.2212], ["P", 0.375, 0.625, 0.2212], ["P", 0.625, 0.375, 0.2212], ["P", 0.875, 0.125, 0.2212], ["P", 0.625, 0.875, 0.2212], ["P", 0.875, 0.625, 0.2212], ["Ga", 0.0, 0.25, 0.1769], ["Ga", 0.25, 0.0, 0.1769], ["Ga", 0.0, 0.75, 0.1769], ["Ga", 0.25, 0.5, 0.1769], ["Ga", 0.5, 0.25, 0.1769], ["Ga", 0.75, 0.0, 0.1769], ["Ga", 0.5, 0.75, 0.1769], ["Ga", 0.75, 0.5, 0.1769], ["P", 0.125, 0.125, 0.1327], ["P", 0.375, 0.375, 0.1327], ["P", 0.125, 0.625, 0.1327], ["P", 0.375, 0.875, 0.1327], ["P", 0.625, 0.125, 0.1327], ["P", 0.875, 0.375, 0.1327], ["P", 0.625, 0.625, 0.1327], ["P", 0.875, 0.875, 0.1327], ["Ga", 0.9987, 0.9965, 0.0844], ["Ga", 0.2482, 0.2527, 0.0902], ["Ga", 0.004, 0.5001, 0.0874], ["Ga", 0.2426, 0.7532, 0.0868], ["Ga", 0.4971, 0.0027, 0.09], ["Ga", 0.7523, 0.2454, 0.0858], ["Ga", 0.5078, 0.4952, 0.0896], ["Ga", 0.7528, 0.7481, 0.0883], ["P", 0.1402, 0.3816, 0.0424], ["P", 0.3674, 0.1263, 0.0479], ["P", 0.1182, 0.8705, 0.0347], ["P", 0.3754, 0.619, 0.0487], ["P", 0.6325, 0.3761, 0.0404], ["P", 0.8699, 0.1162, 0.0367], ["P", 0.6303, 0.8862, 0.0478], ["P", 0.8739, 0.6166, 0.0428], ["Ga", 0.0131, 0.249, 0.0041], ["Ga", 0.2438, 0.0195, 0.9982], ["Ga", 0.965, 0.7498, 0.9925], ["Ga", 0.3005, 0.4756, 0.9978], ["Ga", 0.4942, 0.2485, 0.0046], ["Ga", 0.7329, 0.9886, 0.9881], ["Ga", 0.5172, 0.7383, 0.0149], ["Ga", 0.7841, 0.4687, 0.9944], ["O", 0.7, 0.5957, 0.7349], ["Hf", 0.3026, 0.926, 0.8843], ["O", 0.7336, 0.0019, 0.5398], ["O", 0.1566, 0.0785, 0.8788], ["O", 0.8761, 0.5468, 0.7891], ["Hf", 0.9885, 0.4783, 0.9208], ["Hf", 0.2228, 0.4837, 0.7406], ["O", 0.2322, 0.1069, 0.7601], ["Hf", 0.198, 0.1823, 0.705], ["O", 0.2882, 0.1585, 0.4941], ["O", 0.1079, 0.6502, 0.4699], ["Hf", 0.6342, 0.3609, 0.5828], ["Hf", 0.9164, 0.1736, 0.7491], ["Al", 0.8898, 0.5732, 0.5946], ["O", 0.4781, 0.9809, 0.4969], ["O", 0.3611, 0.9486, 0.8222], ["O", 0.1276, 0.1367, 0.9717], ["Hf", 0.5234, 0.7334, 0.6164], ["Al", 0.1794, 0.1068, 0.5355], ["Al", 0.0518, 0.619, 0.5248], ["O", 0.5059, 0.1572, 0.6929], ["Hf", 0.4349, 0.0963, 0.6353], ["Hf", 0.0433, 0.8708, 0.5837], ["O", 0.5514, 0.6725, 0.8071], ["O", 0.6469, 0.9265, 0.8391], ["O", 0.6913, 0.2427, 0.7463], ["O", 0.9857, 0.4797, 0.5025], ["O", 0.4456, 0.8188, 0.7345], ["O", 0.0241, 0.6689, 0.9427], ["O", 0.046, 0.5518, 0.7226], ["O", 0.1179, 0.8529, 0.8653], ["Hf", 0.6742, 0.2206, 0.6768], ["O", 0.8238, 0.8243, 0.9721], ["N", 0.0094, 0.4467, 0.5991], ["O", 0.334, 0.1007, 0.5713], ["O", 0.387, 0.3419, 0.97], ["O", 0.544, 0.4436, 0.77], ["O", 0.1831, 0.8541, 0.7453], ["O", 0.4591, 0.8106, 0.8831], ["Hf", 0.7682, 0.8133, 0.5348], ["Al", 0.7437, 0.0071, 0.8803], ["Hf", 0.9269, 0.3392, 0.5434], ["Hf", 0.9963, 0.4172, 0.6725], ["O", 0.6545, 0.1217, 0.4601], ["O", 0.2917, 0.2301, 0.6459], ["O", 0.5753, 0.5236, 0.6125], ["O", 0.7822, 0.5266, 0.9377], ["Al", 0.032, 0.9905, 0.8507], ["N", 0.5552, 0.71, 0.96], ["O", 0.8697, 0.8532, 0.4744], ["Al", 0.4918, 0.8144, 0.5036], ["Hf", 0.4882, 0.2617, 0.7503], ["O", 0.4429, 0.9029, 0.6288], ["N", 0.6435, 0.7539, 0.4906], ["Hf", 0.7328, 0.4239, 0.7701], ["O", 0.6795, 0.1491, 0.8634], ["N", 0.9345, 0.7102, 0.5576], ["O", 0.9925, 0.0249, 0.7934], ["O", 0.676, 0.4446, 0.8422], ["Hf", 0.5033, 0.6548, 0.7385], ["O", 0.3726, 0.5569, 0.7072], ["O", 0.2685, 0.7664, 0.92], ["O", 0.5636, 0.3877, 0.6931], ["Al", 0.4202, 0.689, 0.9235], ["O", 0.9268, 0.8083, 0.7416], ["O", 0.5018, 0.2832, 0.6196], ["Al", 0.6941, 0.7824, 0.9373], ["Al", 0.9799, 0.0724, 0.6553], ["O", 0.5795, 0.6764, 0.676], ["O", 0.6399, 0.0857, 0.6288], ["O", 0.338, 0.6839, 0.6292], ["O", 0.4841, 0.0798, 0.768], ["Al", 0.6242, 0.298, 0.8631], ["O", 0.8748, 0.3043, 0.7941], ["O", 0.9142, 0.4321, 0.8685], ["Al", 0.2035, 0.5873, 0.618], ["N", 0.6639, 0.9529, 0.9309], ["O", 0.1112, 0.7299, 0.6318], ["O", 0.0464, 0.2266, 0.6482], ["O", 0.1173, 0.4222, 0.8023], ["O", 0.3871, 0.3849, 0.4669], ["O", 0.1078, 0.974, 0.6346], ["O", 0.5602, 0.2163, 0.5348], ["Al", 0.4224, 0.4288, 0.9189], ["O", 0.3388, 0.4142, 0.8683], ["O", 0.0432, 0.2871, 0.727], ["Hf", 0.8914, 0.6386, 0.7323], ["Al", 0.7055, 0.1551, 0.5151], ["Hf", 0.3823, 0.4017, 0.6602], ["Al", 0.2165, 0.4914, 0.84], ["Hf", 0.2571, 0.8556, 0.645], ["O", 0.4373, 0.0732, 0.8887], ["O", 0.3014, 0.447, 0.5992], ["O", 0.7804, 0.2163, 0.5682], ["N", 0.0742, 0.9719, 0.5243], ["O", 0.8282, 0.4215, 0.7113], ["O", 0.8401, 0.1385, 0.6882], ["N", 0.3154, 0.5585, 0.7953], ["Hf", 0.5195, 0.0665, 0.8301], ["Al", 0.9626, 0.4283, 0.8152], ["O", 0.5096, 0.2623, 0.8221], ["O", 0.3371, 0.5515, 0.9457], ["O", 0.8591, 0.5872, 0.6531], ["O", 0.4549, 0.7448, 0.5539], ["O", 0.8145, 0.2673, 0.4909], ["Hf", 0.3325, 0.9534, 0.7549], ["Al", 0.4274, 0.1222, 0.525], ["O", 0.5767, 0.3687, 0.9114], ["O", 0.3057, 0.0158, 0.6832], ["O", 0.1108, 0.3408, 0.918], ["O", 0.5016, 0.5713, 0.8892], ["Al", 0.0399, 0.9206, 0.7492], ["Al", 0.6692, 0.5344, 0.8952], ["Hf", 0.1623, 0.3213, 0.6034], ["O", 0.6839, 0.781, 0.59], ["O", 0.1891, 0.6262, 0.5553], ["Al", 0.7612, 0.0637, 0.5925], ["O", 0.923, 0.3732, 0.9751], ["O", 0.7003, 0.7035, 0.8851], ["O", 0.0323, 0.0466, 0.7112], ["Al", 0.5086, 0.0297, 0.9387], ["O", 0.7397, 0.3518, 0.6363], ["O", 0.3516, 0.9791, 0.9533], ["Al", 0.5886, 0.7751, 0.8496], ["Hf", 0.4675, 0.5049, 0.8255], ["Hf", 0.6846, 0.518, 0.6694], ["O", 0.8994, 0.0019, 0.8797], ["O", 0.3314, 0.7756, 0.4897], ["Al", 0.1388, 0.1888, 0.9182], ["O", 0.8961, 0.9957, 0.6113], ["Al", 0.2954, 0.7443, 0.5466], ["O", 0.2344, 0.8645, 0.5779], ["N", 0.1795, 0.4532, 0.6659], ["N", 0.3205, 0.3233, 0.7264], ["Al", 0.1259, 0.72, 0.9001], ["N", 0.0863, 0.2406, 0.5497], ["O", 0.1225, 0.5741, 0.8763], ["O", 0.5755, 0.1283, 0.9763], ["O", 0.785, 0.4728, 0.5638]]}, "structure_after_r2scan": {"lattice_angstrom": [[10.9, 0.0, 0.0], [0.0, 10.9, 0.0], [0.0, 0.0, 30.804]], "sites_fractional": [["Ga", 0.0114, 0.9333, 0.4713], ["Ga", 0.281, 0.2646, 0.4461], ["Ga", 0.0139, 0.5183, 0.4439], ["Ga", 0.2349, 0.7339, 0.4434], ["Ga", 0.528, 0.0238, 0.4396], ["Ga", 0.7611, 0.2344, 0.434], ["Ga", 0.475, 0.4706, 0.4313], ["Ga", 0.7423, 0.7693, 0.4433], ["P", 0.1269, 0.3721, 0.4036], ["P", 0.3806, 0.1291, 0.3978], ["P", 0.1227, 0.8782, 0.4046], ["P", 0.373, 0.6275, 0.3975], ["P", 0.6349, 0.375, 0.3967], ["P", 0.8979, 0.1104, 0.4], ["P", 0.6263, 0.8821, 0.3946], ["P", 0.8677, 0.6269, 0.402], ["Ga", 0.0001, 0.248, 0.3556], ["Ga", 0.2488, 0.0008, 0.3563], ["Ga", 0.9986, 0.7522, 0.3571], ["Ga", 0.2461, 0.4961, 0.3545], ["Ga", 0.5027, 0.2505, 0.3526], ["Ga", 0.7597, 0.0084, 0.3539], ["Ga", 0.5012, 0.7526, 0.3532], ["Ga", 0.7546, 0.5048, 0.3534], ["P", 0.125, 0.125, 0.3096], ["P", 0.375, 0.375, 0.3096], ["P", 0.125, 0.625, 0.3096], ["P", 0.375, 0.875, 0.3096], ["P", 0.625, 0.125, 0.3096], ["P", 0.875, 0.375, 0.3096], ["P", 0.625, 0.625, 0.3096], ["P", 0.875, 0.875, 0.3096], ["Ga", 0.0, 0.0, 0.2654], ["Ga", 0.25, 0.25, 0.2654], ["Ga", 0.0, 0.5, 0.2654], ["Ga", 0.25, 0.75, 0.2654], ["Ga", 0.5, 0.0, 0.2654], ["Ga", 0.75, 0.25, 0.2654], ["Ga", 0.5, 0.5, 0.2654], ["Ga", 0.75, 0.75, 0.2654], ["P", 0.125, 0.375, 0.2212], ["P", 0.375, 0.125, 0.2212], ["P", 0.125, 0.875, 0.2212], ["P", 0.375, 0.625, 0.2212], ["P", 0.625, 0.375, 0.2212], ["P", 0.875, 0.125, 0.2212], ["P", 0.625, 0.875, 0.2212], ["P", 0.875, 0.625, 0.2212], ["Ga", 0.0, 0.25, 0.1769], ["Ga", 0.25, 0.0, 0.1769], ["Ga", 0.0, 0.75, 0.1769], ["Ga", 0.25, 0.5, 0.1769], ["Ga", 0.5, 0.25, 0.1769], ["Ga", 0.75, 0.0, 0.1769], ["Ga", 0.5, 0.75, 0.1769], ["Ga", 0.75, 0.5, 0.1769], ["P", 0.125, 0.125, 0.1327], ["P", 0.375, 0.375, 0.1327], ["P", 0.125, 0.625, 0.1327], ["P", 0.375, 0.875, 0.1327], ["P", 0.625, 0.125, 0.1327], ["P", 0.875, 0.375, 0.1327], ["P", 0.625, 0.625, 0.1327], ["P", 0.875, 0.875, 0.1327], ["Ga", 0.9973, 0.9966, 0.0842], ["Ga", 0.2476, 0.2529, 0.0901], ["Ga", 0.003, 0.5002, 0.0873], ["Ga", 0.2415, 0.7534, 0.0868], ["Ga", 0.4968, 0.0027, 0.0899], ["Ga", 0.7515, 0.2452, 0.0856], ["Ga", 0.5062, 0.4963, 0.0893], ["Ga", 0.752, 0.7484, 0.0882], ["P", 0.1375, 0.3807, 0.0425], ["P", 0.3656, 0.1248, 0.0479], ["P", 0.1149, 0.8688, 0.0351], ["P", 0.3723, 0.6182, 0.0485], ["P", 0.6283, 0.3746, 0.0406], ["P", 0.8663, 0.1144, 0.0366], ["P", 0.6294, 0.8861, 0.0475], ["P", 0.8696, 0.6145, 0.043], ["Ga", 0.0094, 0.248, 0.0042], ["Ga", 0.2403, 0.0175, 0.9985], ["Ga", 0.9598, 0.7475, 0.9928], ["Ga", 0.2968, 0.4731, 0.9977], ["Ga", 0.4911, 0.2463, 0.0038], ["Ga", 0.7287, 0.9866, 0.9868], ["Ga", 0.5146, 0.7378, 0.0147], ["Ga", 0.7781, 0.467, 0.9943], ["O", 0.6922, 0.5966, 0.7347], ["Hf", 0.2962, 0.9208, 0.8846], ["O", 0.7271, 0.0047, 0.5393], ["O", 0.1512, 0.0699, 0.881], ["O", 0.868, 0.5465, 0.7896], ["Hf", 0.98, 0.4737, 0.921], ["Hf", 0.2119, 0.4824, 0.7407], ["O", 0.2118, 0.1027, 0.7587], ["Hf", 0.1881, 0.1862, 0.7034], ["O", 0.2819, 0.1575, 0.4933], ["O", 0.1033, 0.6514, 0.4699], ["Hf", 0.6246, 0.3697, 0.5811], ["Hf", 0.8949, 0.1944, 0.741], ["Al", 0.8806, 0.5728, 0.5933], ["O", 0.474, 0.9834, 0.4972], ["O", 0.3497, 0.9466, 0.8212], ["O", 0.1236, 0.1343, 0.973], ["Hf", 0.5101, 0.743, 0.6185], ["Al", 0.174, 0.1046, 0.5351], ["Al", 0.0451, 0.6217, 0.525], ["O", 0.496, 0.1605, 0.6924], ["Hf", 0.4238, 0.0973, 0.6351], ["Hf", 0.0393, 0.8663, 0.5875], ["O", 0.5413, 0.6736, 0.8067], ["O", 0.6387, 0.9258, 0.8381], ["O", 0.6876, 0.2437, 0.7428], ["O", 0.9815, 0.4807, 0.5024], ["O", 0.4265, 0.817, 0.7336], ["O", 0.0199, 0.6631, 0.9442], ["O", 0.0373, 0.5553, 0.7223], ["O", 0.1136, 0.8437, 0.868], ["Hf", 0.6583, 0.2267, 0.6723], ["O", 0.8193, 0.8223, 0.9719], ["N", 0.0008, 0.4459, 0.5978], ["O", 0.3283, 0.1036, 0.5707], ["O", 0.3816, 0.3395, 0.9703], ["O", 0.5339, 0.4437, 0.77], ["O", 0.1771, 0.8607, 0.7258], ["O", 0.4539, 0.8077, 0.8832], ["Hf", 0.7613, 0.815, 0.5366], ["Al", 0.7372, 0.0061, 0.8791], ["Hf", 0.9203, 0.3389, 0.543], ["Hf", 0.9898, 0.4264, 0.6708], ["O", 0.6517, 0.1225, 0.4599], ["O", 0.287, 0.2378, 0.6449], ["O", 0.5619, 0.5266, 0.6128], ["O", 0.775, 0.5241, 0.9375], ["Al", 0.0275, 0.9782, 0.8526], ["N", 0.552, 0.7079, 0.9599], ["O", 0.8646, 0.8526, 0.4752], ["Al", 0.4852, 0.8166, 0.5049], ["Hf", 0.4786, 0.2638, 0.7489], ["O", 0.4315, 0.905, 0.6339], ["N", 0.6369, 0.7542, 0.4921], ["Hf", 0.7232, 0.427, 0.7697], ["O", 0.6715, 0.147, 0.8625], ["N", 0.926, 0.7106, 0.5577], ["O", 0.0049, 0.9966, 0.7963], ["O", 0.6674, 0.4436, 0.8419], ["Hf", 0.4933, 0.6561, 0.7382], ["O", 0.3633, 0.5557, 0.7083], ["O", 0.2653, 0.7613, 0.9214], ["O", 0.5548, 0.3915, 0.6929], ["Al", 0.4164, 0.6859, 0.9237], ["O", 0.9238, 0.8087, 0.7397], ["O", 0.5009, 0.2847, 0.6201], ["Al", 0.6903, 0.78, 0.9367], ["Al", 0.9694, 0.0751, 0.6545], ["O", 0.5696, 0.6788, 0.6767], ["O", 0.6282, 0.0851, 0.6269], ["O", 0.3277, 0.6869, 0.6323], ["O", 0.4695, 0.0801, 0.7668], ["Al", 0.6169, 0.2964, 0.8624], ["O", 0.8633, 0.3061, 0.793], ["O", 0.9049, 0.4272, 0.869], ["Al", 0.1959, 0.591, 0.6184], ["N", 0.6586, 0.9502, 0.93], ["O", 0.0986, 0.7274, 0.6333], ["O", 0.0462, 0.2245, 0.6474], ["O", 0.107, 0.4199, 0.8027], ["O", 0.3843, 0.3828, 0.4668], ["O", 0.0946, 0.9689, 0.6401], ["O", 0.553, 0.2215, 0.5333], ["Al", 0.4161, 0.4257, 0.9185], ["O", 0.3311, 0.4112, 0.8684], ["O", 0.0353, 0.2992, 0.7245], ["Hf", 0.8835, 0.6407, 0.7331], ["Al", 0.6994, 0.158, 0.5152], ["Hf", 0.3748, 0.409, 0.6588], ["Al", 0.2077, 0.4863, 0.8403], ["Hf", 0.2416, 0.8536, 0.6552], ["O", 0.4307, 0.0688, 0.8882], ["O", 0.2939, 0.4514, 0.598], ["O", 0.7726, 0.2188, 0.5683], ["N", 0.0756, 0.9651, 0.5253], ["O", 0.8212, 0.4214, 0.7109], ["O", 0.8298, 0.1534, 0.6799], ["N", 0.3042, 0.5571, 0.7959], ["Hf", 0.5103, 0.0657, 0.8294], ["Al", 0.9523, 0.4258, 0.8155], ["O", 0.5034, 0.2588, 0.8212], ["O", 0.3347, 0.5491, 0.9461], ["O", 0.851, 0.5868, 0.6518], ["O", 0.4445, 0.7543, 0.5559], ["O", 0.8087, 0.2689, 0.4908], ["Hf", 0.3225, 0.9597, 0.7544], ["Al", 0.4214, 0.1258, 0.5242], ["O", 0.5695, 0.3654, 0.911], ["O", 0.2985, 0.0293, 0.683], ["O", 0.1003, 0.3342, 0.9191], ["O", 0.4954, 0.569, 0.8891], ["Al", 0.0355, 0.9235, 0.7456], ["Al", 0.6629, 0.5324, 0.8945], ["Hf", 0.156, 0.3219, 0.602], ["O", 0.6731, 0.7869, 0.591], ["O", 0.1803, 0.6365, 0.5564], ["Al", 0.7538, 0.0658, 0.5922], ["O", 0.916, 0.3711, 0.9763], ["O", 0.6939, 0.7016, 0.8845], ["O", 0.007, 0.0562, 0.7125], ["Al", 0.5032, 0.0267, 0.938], ["O", 0.7301, 0.3613, 0.6345], ["O", 0.3472, 0.9761, 0.9536], ["Al", 0.5821, 0.7743, 0.8492], ["Hf", 0.4575, 0.5061, 0.8253], ["Hf", 0.6761, 0.5218, 0.6688], ["O", 0.8928, 0.9994, 0.8803], ["O", 0.3247, 0.7806, 0.4911], ["Al", 0.1324, 0.1831, 0.9189], ["O", 0.8891, 0.9969, 0.6104], ["Al", 0.2849, 0.7576, 0.5487], ["O", 0.2259, 0.8698, 0.5835], ["N", 0.1732, 0.4592, 0.6648], ["N", 0.3102, 0.3218, 0.7265], ["Al", 0.1228, 0.712, 0.9021], ["N", 0.0791, 0.2389, 0.549], ["O", 0.1154, 0.5676, 0.8776], ["O", 0.5711, 0.1248, 0.9758], ["O", 0.7754, 0.4762, 0.5619]]}, "definitions": "The barrier for holes is the channel's valence edge less the insulator's, and that for electrons is the insulator's conduction edge less the channel's. By our own rule, the glass's valence edge passes over one filled level for every 20 anions, which in oxides usually puts it 0.2 to 0.7 eV under the highest, and with nitrogen can put it further. Its conduction edge passes over up to as many empty levels that are spread over fewer than ten atoms.", "run_times": ["r²SCAN and HSE06 on the channel's crystal in our DFT code (8 atoms): 15 s on 16 vCPUs (AMD EPYC).", "melt, quench and vibrations of the glass with PET-MAD, 6 runs (112 atoms): 1,191 to 1,265 s each on 4 vCPUs (Intel Xeon).", "r²SCAN relaxation of the glass in our DFT code, 6 runs (112 atoms): 150 to 450 s each on 16 vCPUs (AMD EPYC).", "levels of the glass in our DFT code, once with HSE06 and twice with dielectric-dependent PBE0, 6 runs (112 atoms): 351 to 1,227 s each on 16 vCPUs (AMD EPYC, Intel Xeon).", "melt and quench of the insulator on the channel with PET-MAD, 10 runs (227 atoms): 668 to 1,456 s each on 16 vCPUs (AMD EPYC, Intel Xeon).", "r²SCAN relaxation of the stack in our DFT code, 10 runs (227 atoms): 194 to 784 s each on 16 vCPUs (AMD EPYC, Intel Xeon)."]}